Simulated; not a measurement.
{"formula": "C17H20O", "space_group": "Cc", "property": "band gap", "method": {"name": "HSE06, without phonons or spin–orbit coupling, but for the values that name the coupling", "program": "dft", "known_error": "In our tests on crystals of molecules or rare-gas atoms, HSE06's gap was 2 to 4.6 eV narrower than our G₀W₀'s and 3.8 narrower than one measured band gap, though 0.3 above one edge of absorption."}, "notes": ["HSE06's band edges were sought on its k-mesh, at points where the ground state's bands lie at or near their edges, and where its own levels pointed to a narrower gap. So a place that symmetry doesn't fix is usually taken from those bands, and is only rough.", "Coordinates of k are in the reciprocal axes of the conventional cell."], "values": {"band_gap_eV": 4.51, "gap_type": "indirect", "valence_top_at": "zone-boundary point k = (1, 0, 0)", "conduction_bottom_at": "near k = (0.2, 0.5, 0.3)", "least_direct_gap_eV": 4.56, "least_direct_gap_at": "near k = (0.33, 0.31, 0.25)", "band_gap_with_spin_orbit_eV": 4.51}, "structure": {"cell": {"a": 16.682, "b": 10.108, "c": 7.537, "beta": 92.32}, "sites": [["C", "4a", 0, 0.02, 0], ["C", "4a", 0.0147, 0.2752, 0.862], ["C", "4a", 0.0242, 0.3932, 0.7431], ["C", "4a", 0.0686, 0.2165, 0.1767], ["C", "4a", 0.0733, 0.0959, 0.0616], ["C", "4a", 0.0845, 0.2298, 0.9783], ["C", "4a", 0.1332, 0.2412, 0.3179], ["C", "4a", 0.1657, 0.2724, 0.925], ["C", "4a", 0.1939, 0.3983, 0.9715], ["C", "4a", 0.2135, 0.1917, 0.8224], ["C", "4a", 0.2671, 0.4435, 0.915], ["C", "4a", 0.2869, 0.2369, 0.7648], ["C", "4a", 0.3137, 0.3631, 0.8104], ["C", "4a", 0.3667, 0.2413, 0.2805], ["C", "4a", 0.3729, 0.1006, 0.21], ["C", "4a", 0.4434, 0.2857, 0.3705], ["C", "4a", 0.4516, 0.0828, 0.1172], ["H", "4a", 0.0119, 0.0305, 0.3751], ["H", "4a", 0.0086, 0.2472, 0.2097], ["H", "4a", 0.0363, 0.4819, 0.8241], ["H", "4a", 0.0779, 0.3799, 0.6659], ["H", "4a", 0.1178, 0.195, 0.4434], ["H", "4a", 0.1271, 0.0359, 0.0807], ["H", "4a", 0.1423, 0.3468, 0.3432], ["H", "4a", 0.1579, 0.4609, 0.0542], ["H", "4a", 0.1906, 0.2006, 0.2794], ["H", "4a", 0.1928, 0.0927, 0.7879], ["H", "4a", 0.2887, 0.4596, 0.4543], ["H", "4a", 0.3233, 0.1734, 0.6845], ["H", "4a", 0.3194, 0.249, 0.3765], ["H", "4a", 0.3218, 0.0796, 0.1187], ["H", "4a", 0.3496, 0.3101, 0.173], ["H", "4a", 0.3704, 0.3988, 0.7642], ["H", "4a", 0.3703, 0.0303, 0.3201], ["H", "4a", 0.4556, -0.0166, 0.0611], ["H", "4a", 0.4529, 0.1528, 0.0058], ["H", "4a", 0.4824, 0.4457, 0.0964], ["O", "4a", 0.4316, 0.3963, 0.4725]], "relaxed_in": "r²SCAN+rVV10", "starting_structure": "a measured one from the Crystallography Open Database"}, "ground_state": {"method": "r²SCAN+rVV10", "program": "dft", "energy_above_hull_meV_per_atom": 155, "band_gap_eV": 3.59, "magnetic_order": "none"}, "notes_on_the_results": {"notes": ["Spin–orbit coupling doesn't change the gap in r²SCAN on this structure, and so is taken not to change HSE06's."]}, "run_times": {"this_property": ["HSE06 single point with band energies (76 atoms, 9 k-points, bands at 7 k-points): 75 s on 16 vCPUs (Intel Xeon).", "r²SCAN single point, 2 runs (76 atoms): 12 s (18 k-points) and 33 s (72 k-points) on 16 vCPUs (Intel Xeon).", "r²SCAN single point with band energies, 2 runs (76 atoms, 18 k-points): 47 s (bands at 35 k-points) and 49 s (bands at 43 k-points) on 16 vCPUs (Intel Xeon).", "r²SCAN+SOC single point with band energies (76 atoms, 18 k-points, with a search for the band edges over many further k-points): 2.6 min on 16 vCPUs (Intel Xeon).", "Together these used 99 vCPU-minutes.", "Of these, the runs added for a study of the band edges with spin–orbit coupling (methods run: r²SCAN, r²SCAN+SOC) used 79 vCPU-minutes.", "A calculation may also rest on runs that weren't added for it."]}}